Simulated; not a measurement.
{"material": "amorphous SiO₂/largely crystalline HfO₂ with an oxide layer of 75% Ba and 25% Ga", "family": "dipole layers between amorphous silica and largely crystalline hafnia", "design": {"dopant": "Ba", "codopant": "Ga", "share": 25}, "added_cations_1e14_per_cm2": {"Ba": 5.44, "Ga": 1.81}, "method": "Learned potentials made this structure. NEP89 quenched the two films, and PET-MAD relaxed them, and then, with every mass set to 25 u, melted the middle of the stack at 5000 K, held it at 3200 K for 4.5 ps, cooled it to 1400 K in 9 ps and then to 100 K, and relaxed it. r²SCAN at 500 eV (PAW, Γ point, dipole correction) then relaxed it for up to 12 steps, towards 0.12 eV/Å. Atoms tagged 0 stayed where the potentials put them, and those tagged 2 moved as one body. The undoped stacks' and crystalline oxides' values were calculated beforehand in the DFT code, with the same PAW files. A threshold shift is the vacuum step of a blank, which is the same stack with a layer of HfO₂, less this stack's.", "check_against_measurements": "This method missed its check: for six elements, differences between mean shifts were 0.32 V off, where 0.25 was allowed and predicting no change gives 0.44. That supports a large change's direction, and not its size. The other quantities are unchecked. No measured shift was compared for Ba. No measured shift was compared for Ga.", "limits": "There is no silicon channel, gate metal or fixed charge, and the layer was put at the interface by hand. The potentials have no explicit long-range electrostatics. PET-MAD's energies favour large dipoles more than r²SCAN's do, so it probably exaggerates differences between layers. The slab's free faces can set its gap. The melt's height is fixed by an assumed volume for each oxide, which the added thickness mostly repeats.", "note": "This is one small glass. Its step scatters from glass to glass by 0.6 to 1.2 V, depending on the layer, so only the mean of many is a prediction. A state's shares are as the DFT code divides it among the atoms, and another division would give other shares.", "zero_of_the_shifts": "The blank only adds HfO₂ to HfO₂, which should shift nothing, yet its vacuum step lies 0.26 ± 0.05 V from that of the stack with no layer, for an unknown cause. So the zero of these shifts is unsure by about that much, and those from the blank were mostly more negative than the measured ones.", "threshold_shift_of_all_cells_V": {"mean": -0.986, "standard_error": 0.088, "cells": 128, "mean_from_the_stack_with_no_layer": -0.721}, "r2SCAN": {"vacuum_step_hafnia_less_silica_eV": -1.418, "slab_gap_eV": 3.283, "highest_filled_state_shares": {"Si": 0.05, "O": 0.89, "Hf": 0.0, "Ba": 0.06, "Ga": 0.0}, "lowest_empty_state_shares": {"Si": 0.0, "O": 0.45, "Hf": 0.54, "Ba": 0.0, "Ga": 0.0}, "threshold_shift_V": 0.258, "largest_force_left_eV_per_angstrom": 0.106, "dopants": {"Ba": {"effective_coordination_number": 5.1, "oxygen_bond_angstrom": 2.653, "share_of_its_oxygens_on_Si": 0.81, "share_of_its_oxygens_on_Hf": 0.31}, "Ga": {"effective_coordination_number": 3.95, "oxygen_bond_angstrom": 1.839, "share_of_its_oxygens_on_Si": 0.25, "share_of_its_oxygens_on_Hf": 0.88}}, "Si_O_Si_bridges": 40, "oxygens_on_one_Si": 16, "O_O_bonds": 0}, "structure_from_the_learned_potentials": {"cell_angstrom": [10.5, 10.5, 30.0], "elements": "Si Si O O Si O Si O Si Si O O O O O O Si O O Si O O Si O O O O O Si O O O O Si O O Si Si O O Si O Si Si O O Si Si O O O O O O Si O O O O O O O Si O O Si O Si Si O O Si O O O O O O Hf O Hf O O O Hf O O O O O O O Hf O O Hf O O O Hf O Hf Hf Hf Hf O Hf O Hf Hf O Hf O O O O O Hf O O Hf Hf O O Hf Hf O O O O O O O O O Hf Hf O O O Hf O Hf Hf Ba Ba O Ba O O O O O Ga Ga O Ba O Ba O Ba", "tags": "01010000111000011101111001001111111001100001110001010110001110011110111022211112211121111122122211112122122121122121211221212111121112221121111211111111111111111", "positions_angstrom": [[4.026, 0.804, 6.27], [9.444, 3.615, 10.807], [7.85, 9.579, 5.424], [4.741, 7.544, 8.705], [6.425, 9.243, 6.182], [7.815, 1.216, 8.638], [9.622, 6.257, 6.099], [5.628, 2.714, 8.918], [4.684, 5.374, 13.713], [1.277, 1.598, 11.111], [1.751, 4.66, 12.253], [0.784, 2.546, 5.579], [5.471, 4.987, 5.63], [0.204, 5.222, 5.399], [9.85, 6.064, 7.718], [5.537, 5.243, 9.848], [6.927, 2.068, 9.725], [2.038, 9.741, 9.449], [6.724, 6.075, 7.691], [5.951, 6.614, 8.993], [9.994, 4.435, 9.595], [1.893, 1.801, 9.63], [0.409, 4.518, 13.216], [9.876, 7.841, 5.752], [8.093, 5.905, 5.59], [4.025, 6.691, 13.154], [2.8, 4.302, 5.518], [1.184, 4.244, 7.592], [7.554, 8.356, 11.042], [6.493, 1.19, 11.054], [1.397, 6.254, 9.424], [10.328, 2.314, 11.097], [5.634, 0.752, 13.536], [4.674, 4.036, 9.22], [3.49, 3.841, 10.316], [3.598, 0.368, 7.804], [8.024, 10.09, 8.548], [3.02, 3.699, 11.857], [8.674, 7.804, 11.984], [4.524, 2.376, 6.114], [1.084, 0.961, 5.882], [5.212, 10.276, 5.798], [9.383, 9.387, 5.994], [9.014, 10.235, 14.288], [9.506, 4.433, 12.242], [0.841, 0.166, 11.712], [1.238, 4.073, 5.98], [2.177, 0.593, 8.592], [4.113, 4.438, 7.771], [6.359, 9.17, 11.841], [6.049, 7.687, 5.783], [4.327, 4.018, 12.775], [2.629, 0.649, 5.402], [10.209, 9.326, 13.706], [6.556, 0.19, 12.387], [6.734, 9.429, 7.784], [9.28, 9.691, 7.599], [1.032, 0.646, 7.47], [7.889, 3.194, 10.482], [2.431, 2.207, 12.08], [1.784, 8.389, 12.565], [10.432, 10.447, 5.301], [4.257, 4.004, 6.214], [8.102, 0.338, 13.078], [7.027, 7.241, 10.041], [1.141, 9.754, 13.013], [8.272, 9.336, 15.435], [0.467, 5.274, 8.612], [3.969, 3.926, 16.338], [8.232, 9.525, 10.035], [3.876, 5.027, 15.122], [6.55, 6.152, 6.097], [5.45, 9.785, 23.887], [7.916, 8.366, 22.544], [2.9, 9.909, 24.0], [0.78, 10.443, 17.286], [5.538, 3.609, 16.65], [0.278, 1.129, 22.074], [1.978, 1.029, 15.865], [10.423, 9.936, 24.043], [9.752, 1.362, 23.69], [6.886, 6.947, 20.518], [0.082, 8.079, 21.895], [3.14, 4.727, 17.502], [9.519, 4.699, 23.558], [5.806, 1.79, 18.95], [7.76, 0.796, 17.439], [9.039, 3.178, 18.488], [9.746, 0.83, 15.272], [0.086, 4.794, 21.921], [3.011, 6.566, 23.928], [7.94, 4.514, 22.374], [4.286, 1.468, 20.111], [0.515, 3.025, 23.837], [8.385, 6.392, 24.018], [6.671, 9.97, 22.317], [0.701, 2.514, 16.805], [0.256, 5.768, 14.184], [5.478, 4.87, 21.957], [0.548, 1.851, 18.718], [5.48, 1.31, 22.082], [5.294, 8.228, 19.707], [4.155, 8.248, 23.439], [1.845, 3.021, 22.311], [9.245, 10.034, 17.238], [2.668, 8.275, 22.024], [1.556, 9.972, 22.394], [4.112, 9.933, 19.721], [4.207, 1.062, 23.691], [7.668, 1.185, 19.497], [1.542, 6.407, 20.235], [9.577, 8.041, 23.595], [0.325, 6.452, 23.899], [5.278, 8.429, 21.786], [2.745, 4.813, 22.084], [7.933, 5.717, 16.942], [5.732, 1.752, 24.699], [2.801, 6.301, 18.672], [2.479, 1.261, 18.948], [8.602, 2.972, 24.399], [6.881, 6.34, 22.501], [9.286, 4.06, 20.37], [7.99, 0.882, 22.969], [8.104, 2.526, 20.884], [4.274, 4.949, 23.593], [7.432, 3.876, 17.291], [3.936, 3.376, 20.222], [0.64, 3.118, 20.239], [1.283, 9.501, 20.148], [3.431, 3.026, 23.762], [9.607, 0.52, 19.122], [3.782, 7.979, 18.19], [9.398, 6.062, 19.747], [5.503, 6.778, 23.875], [2.685, 1.157, 22.17], [1.638, 6.476, 22.33], [7.753, 6.737, 18.672], [1.939, 0.059, 14.165], [5.963, 4.305, 24.379], [4.41, 6.282, 19.835], [2.504, 9.6, 18.449], [6.819, 4.71, 19.143], [0.154, 7.828, 19.723], [6.792, 2.819, 23.46], [0.133, 8.328, 10.018], [8.377, 6.772, 14.316], [3.24, 10.226, 16.628], [3.398, 7.564, 10.698], [1.348, 7.732, 18.062], [0.467, 3.108, 14.027], [6.872, 10.052, 20.307], [8.265, 3.305, 15.523], [6.262, 5.36, 13.922], [9.942, 2.707, 15.464], [5.244, 4.648, 20.139], [3.364, 2.474, 15.898], [5.601, 0.481, 16.125], [6.477, 8.147, 18.14], [2.244, 7.292, 14.825], [9.171, 8.335, 18.356], [6.993, 3.148, 13.186]]}, "structure_after_r2SCAN": {"cell_angstrom": [10.5, 10.5, 30.0], "elements": "Si Si O O Si O Si O Si Si O O O O O O Si O O Si O O Si O O O O O Si O O O O Si O O Si Si O O Si O Si Si O O Si Si O O O O O O Si O O O O O O O Si O O Si O Si Si O O Si O O O O O O Hf O Hf O O O Hf O O O O O O O Hf O O Hf O O O Hf O Hf Hf Hf Hf O Hf O Hf Hf O Hf O O O O O Hf O O Hf Hf O O Hf Hf O O O O O O O O O Hf Hf O O O Hf O Hf Hf Ba Ba O Ba O O O O O Ga Ga O Ba O Ba O Ba", "tags": "01010000111000011101111001001111111001100001110001010110001110011110111022211112211121111122122211112122122121122121211221212111121112221121111211111111111111111", "positions_angstrom": [[4.026, 0.804, 6.27], [9.389, 3.657, 10.783], [7.85, 9.579, 5.424], [4.703, 7.484, 8.687], [6.425, 9.243, 6.182], [7.815, 1.216, 8.638], [9.622, 6.257, 6.099], [5.628, 2.714, 8.918], [4.521, 5.516, 13.671], [1.22, 1.642, 11.074], [1.616, 4.707, 12.216], [0.784, 2.546, 5.579], [5.471, 4.987, 5.63], [0.204, 5.222, 5.399], [9.85, 6.064, 7.718], [5.552, 5.206, 9.855], [6.914, 2.072, 9.696], [2.022, 9.762, 9.474], [6.724, 6.075, 7.691], [5.93, 6.582, 8.996], [9.951, 4.443, 9.56], [1.867, 1.818, 9.605], [0.283, 4.594, 13.189], [9.876, 7.841, 5.752], [8.093, 5.905, 5.59], [3.922, 6.865, 13.124], [2.8, 4.302, 5.518], [1.184, 4.244, 7.592], [7.482, 8.382, 11.039], [6.4, 1.197, 10.979], [1.386, 6.247, 9.448], [10.28, 2.368, 11.078], [5.464, 0.817, 13.423], [4.657, 4.029, 9.219], [3.447, 3.85, 10.288], [3.598, 0.368, 7.804], [8.024, 10.09, 8.548], [2.904, 3.776, 11.812], [8.568, 7.858, 12.033], [4.524, 2.376, 6.114], [1.084, 0.961, 5.882], [5.212, 10.276, 5.798], [9.383, 9.387, 5.994], [8.84, 10.333, 14.233], [9.402, 4.5, 12.199], [0.752, 0.218, 11.662], [1.238, 4.073, 5.98], [2.177, 0.593, 8.592], [4.113, 4.438, 7.771], [6.246, 9.202, 11.779], [6.049, 7.687, 5.783], [4.188, 4.154, 12.735], [2.629, 0.649, 5.402], [10.071, 9.452, 13.697], [6.427, 0.231, 12.321], [6.734, 9.429, 7.784], [9.28, 9.691, 7.599], [1.032, 0.646, 7.47], [7.845, 3.2, 10.469], [2.348, 2.273, 12.062], [1.655, 8.482, 12.576], [10.432, 10.447, 5.301], [4.257, 4.004, 6.214], [7.957, 0.401, 12.995], [6.982, 7.244, 10.053], [1.007, 9.855, 13.0], [8.081, 9.421, 15.351], [0.467, 5.274, 8.612], [3.627, 4.093, 16.254], [8.205, 9.52, 10.036], [3.624, 5.178, 15.028], [6.55, 6.152, 6.097], [4.942, 9.946, 23.814], [7.407, 8.527, 22.471], [2.392, 10.07, 23.927], [0.365, 10.628, 17.253], [5.181, 3.716, 16.566], [-0.232, 1.293, 22.005], [1.574, 1.226, 15.817], [9.915, 10.098, 23.97], [9.243, 1.523, 23.617], [6.399, 7.095, 20.433], [-0.429, 8.22, 21.819], [2.801, 4.936, 17.388], [9.01, 4.861, 23.484], [5.319, 1.895, 18.852], [7.335, 0.93, 17.326], [8.604, 3.345, 18.418], [9.48, 0.998, 15.194], [-0.428, 4.968, 21.852], [2.503, 6.728, 23.855], [7.431, 4.675, 22.3], [3.81, 1.637, 20.045], [0.007, 3.186, 23.764], [7.876, 6.553, 23.945], [6.163, 10.132, 22.244], [0.314, 2.711, 16.797], [0.13, 5.852, 14.148], [4.97, 5.039, 21.875], [0.089, 2.021, 18.688], [4.971, 1.471, 22.008], [4.822, 8.398, 19.627], [3.646, 8.41, 23.366], [1.336, 3.182, 22.238], [8.848, 10.189, 17.183], [2.159, 8.437, 21.951], [1.048, 10.133, 22.321], [3.634, 10.09, 19.705], [3.698, 1.223, 23.618], [7.185, 1.333, 19.392], [1.084, 6.568, 20.152], [9.068, 8.202, 23.522], [-0.184, 6.613, 23.826], [4.788, 8.572, 21.718], [2.237, 4.975, 22.01], [7.557, 5.904, 16.88], [5.224, 1.914, 24.626], [2.338, 6.471, 18.584], [2.011, 1.435, 18.942], [8.094, 3.133, 24.326], [6.372, 6.502, 22.428], [8.79, 4.235, 20.303], [7.482, 1.043, 22.896], [7.605, 2.686, 20.784], [3.766, 5.11, 23.52], [7.07, 4.063, 17.188], [3.486, 3.551, 20.119], [0.157, 3.283, 20.207], [0.782, 9.672, 20.088], [2.922, 3.187, 23.689], [9.136, 0.694, 19.058], [3.312, 8.156, 18.124], [8.925, 6.228, 19.683], [4.995, 6.939, 23.802], [2.176, 1.319, 22.097], [1.13, 6.637, 22.257], [7.292, 6.918, 18.601], [1.759, 0.209, 14.144], [5.454, 4.466, 24.306], [3.937, 6.447, 19.749], [2.044, 9.78, 18.407], [6.364, 4.87, 19.032], [-0.308, 7.98, 19.649], [6.284, 2.98, 23.386], [0.098, 8.287, 10.069], [8.221, 6.828, 14.342], [2.842, 10.483, 16.653], [3.448, 7.853, 10.692], [0.882, 7.899, 17.986], [0.288, 3.197, 14.033], [6.409, 10.211, 20.234], [7.97, 3.515, 15.438], [6.09, 5.454, 13.924], [9.629, 2.881, 15.398], [4.787, 4.822, 20.045], [2.966, 2.671, 15.822], [5.172, 0.738, 16.008], [6.003, 8.301, 18.057], [2.088, 7.406, 14.812], [8.708, 8.504, 18.298], [6.784, 3.258, 13.058]]}, "run_times": ["melt and quench of 2 cells with the learned potential PET-MAD, 64 runs (161 atoms): 2,061 to 5,702 s each on 4 vCPUs (AMD EPYC, Intel Xeon).", "r²SCAN relaxation, 128 runs (161 atoms): 118 to 1,322 s each on 16 vCPUs (AMD EPYC, Intel Xeon).", "HSE06 single point, 4 runs (161 atoms): 533 to 965 s each on 16 vCPUs (AMD EPYC, Intel Xeon)."]}